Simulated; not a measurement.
{"formula": "LaTi0.75Rh0.25O3", "space_group": "Pnma", "property": "random alloy", "of": {"alloy": "LaTi1-xRhxO3", "x": 0.25}, "method": {"name": "r²SCAN+U (U = 1.4 eV on Ti) on a special quasirandom cell of 80 atoms, at 0 K and without the entropy of mixing; the gap is HSE06's without spin–orbit coupling, from that cell's highest filled level to its lowest empty one", "program": "The DFT code, and icet 4.0 for the arrangement", "known_error": "In our tests on 44 magnetic insulators of 3d metals, HSE06 missed the measured gap, mostly an edge of absorption, by 0.7 eV on average, and was usually too wide."}, "notes": ["The gap is that of one small arrangement, whose outermost levels may lie on a few atoms, so it can differ in a larger cell.", "In our tests two codes' mixing energies differed by up to 1.3 meV per atom, which here would be 0.03 eV in the interaction parameter.", "HSE06 can hold up the moments of an open d shell, and open a false gap in a compound that is really a metal, or make a real gap far too wide.", "r²SCAN+U can choose the wrong magnetic order for an end member, or give one to a crystal that really has none.", "Spin–orbit coupling is left out, though it is strong on Rh, and can change or remove the moments, and with them the order and any gap.", "The cell holds only 4 Rh atoms, so it is a rough stand-in for a random alloy.", "The distances are means over each shared site's 6 nearest atoms.", "The formation energy is relative to double hcp La, Ti's fitted energy, fcc Rh and O₂'s fitted energy."], "caution": "Some of these results are doubtful; see the notes after them.", "values": {"band_gap_eV": 1.59, "mixing_energy_meV_per_atom": -19.9, "interaction_parameter_eV_per_shared_site": -0.529, "formation_energy_eV_per_atom": -3.322, "net_spin_moment_μB_per_atom": 0.0, "mean_sizes_of_spin_moments_in_atomic_spheres_μB": {"Ti": 0.32, "Rh": 1.01}, "density_g_per_cm3": 6.47, "volume_Å3_per_atom": 12.77, "volume_above_vegards_law_percent": 1.4, "mean_nearest_neighbour_distances_Å": {"Ti–O": 2.02, "Rh–O": 2.21}}, "structure": {"cell": {"a": 5.73, "b": 7.953, "c": 5.602}, "sites": [["La", "4c", 0.0499, 0.25, 0.4905], [{"Ti": 0.75, "Rh": 0.25}, "4a", 0, 0, 0], ["O", "4c", 0.4755, 0.25, 0.5878], ["O", "8d", 0.2074, 0.5465, 0.699]], "relaxed_in": "r²SCAN+U", "starting_structure": "one between the relaxed LaTiO3 and LaRhO3, both begun in the structure of LaTiO3, which is a measured one from the Crystallography Open Database"}, "ground_state": {"method": "r²SCAN+U", "program": "dft", "energy_above_hull_meV_per_atom": 179}, "notes_on_the_results": {"notes": ["Among measured and predicted phases the hull is of La2Ti2O7 (P2_1), La2TiO5 (Pnma) and Rh, and lies 199 meV per atom below the end members in this structure, from which the mixing energy is taken.", "The cell's spins were started in the antiferromagnetic order that was found for LaTiO3, with its ions' orbitals filled as in the end members. No other start was tried, so a lower state may exist, and a real alloy's spins may be disordered. The mixing energy is taken from each end member's own lowest state, which for LaRhO3 has no moments.", "A U can give moments to a compound with one d electron that really has none, as it does the metal SrVO₃, and VO₂, whose ions really pair. An end member here has similarly small moments, so the alloy's values may share that doubt.", "The structure is the supercell's average, in LaTiO3's symmetry, and the atoms lie up to 0.26 Å from its sites. A learned potential took the relaxation's first steps, and DFT finished it."]}, "run_times": {"this_property": ["r²SCAN+U single point, 11 runs (20 atoms): from 8 s (72 k-points, light settings) to 18 s (90 k-points, spin-polarised, light settings) on 4 vCPUs (AMD EPYC), summing to 2.7 min.", "r²SCAN+U single point, 21 runs (spin-polarised): from 9 s (20 atoms, 72 k-points, light settings) to 9.8 min (80 atoms, 48 k-points) on 16 vCPUs (AMD EPYC), summing to 17 min.", "r²SCAN+U search for the lowest filling of the orbitals, 2 runs (20 atoms, 18 k-points, spin-polarised, light settings): 11 to 94 s each on 4 vCPUs (AMD EPYC).", "r²SCAN+U relaxation, 4 runs (spin-polarised): from 22 s (20 atoms, 36 k-points, 8 steps) to 23 min (80 atoms, 3×3×3 k-mesh, 7 steps) on 16 vCPUs, summing to 25 min.", "r²SCAN+U single point with band energies, 4 runs (spin-polarised): from 21 s (20 atoms, 150 k-points, bands at 43 k-points) to 23 min (80 atoms, 48 k-points, bands at 121 k-points) on 16 vCPUs (AMD EPYC), summing to 40 min.", "The learned potential PET-MAD, first guess at the structure, which DFT may not use (20 atoms): 12 s on 4 vCPUs (AMD EPYC).", "r²SCAN single point, 3 runs (20 atoms): from 19 s (36 k-points, spin-polarised) to 31 s (192 k-points) on 4 vCPUs (AMD EPYC), summing to 75 s.", "r²SCAN relaxation (20 atoms, 72 k-points, 5 steps): 11 s on 16 vCPUs (AMD EPYC).", "r²SCAN single point with band energies (20 atoms, 150 k-points, bands at 116 k-points): 26 s on 16 vCPUs (AMD EPYC).", "r²SCAN single point with band energies (20 atoms, 150 k-points, bands at 5 k-points): 30 s on 4 vCPUs (AMD EPYC).", "The learned potential PET-OMat, relaxations of the shaken end members, with the choice of their supercell (80 atoms): 28 s on 4 vCPUs (Intel Xeon).", "icet and the learned potential PET-OMat, search for a special quasirandom structure, and its relaxation to start DFT from (80 atoms): 73 s on 4 vCPUs (AMD EPYC).", "r²SCAN+U relaxation, unconverged (80 atoms, 3×3×3 k-mesh, spin-polarised, 6 steps): 32 min on 16 vCPUs (AMD EPYC).", "HSE06 single point with band energies (80 atoms, 8 k-points, bands at 3 k-points, spin-polarised): 9.8 min on 32 vCPUs (AMD EPYC).", "Together these used 36 vCPU-hours.", "Its runs, timed or not, include those on its pure end members."]}}